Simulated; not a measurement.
{"formula": "Ti6Co5Zn", "space_group": "Immm", "property": "magnetic ground state among collinear orders", "method": {"name": "r²SCAN", "program": "dft", "known_error": "On metals of V to Ni other than oxides and halides in our tests, it told rightly whether a magnet has a net moment or is an antiferromagnet in 82 of 96, made strong magnets' net moments 14% too large on average, and gave moments to 13 of 22 that have no magnetic order. Its competing phases and elements may have used any of our builds. Put on one zero, their energies agreed within 0.13 meV per atom in nine of ten, but about one magnetic run in fifty ended in another state."}, "notes": ["The moments are spins alone, and a site's is that within a sphere whose radius is about 0.4 of its atom's shortest bond.", "A label such as Ti1 counts that element's sites, in the structure's order.", "The polarisation is averaged over about 0.1 eV.", "Moments that are too large can reverse the polarisation's sign, as they do in iron.", "r²SCAN puts the magnetic metals Cr, Fe and Co too low in energy beside many of their compounds, so one that has been made can seem unstable, most of all where that element is among its competing phases.", "In our tests r²SCAN made most magnetic metals' net moments too large, a few by over half. A weak moment can be several times too large, and even a large one may not be real."], "caution": "Some of these results are doubtful; see the notes after them.", "structure": {"cell": {"a": 4.258, "b": 6.04, "c": 12.772}, "sites": [["Ti", "4g", 0, 0.2426, 0], ["Ti", "8l", 0, 0.253, 0.3307], ["Co", "2b", 0, 0.5, 0.5], ["Co", "4i", 0, 0, 0.1672], ["Co", "4j", 0.5, 0, 0.3358], ["Zn", "2c", 0.5, 0.5, 0]], "relaxed_in": "r²SCAN", "starting_structure": "a calculated one from the Alexandria database"}, "values": {"magnetic_order": "ferromagnetic", "kind_of_order_is_decided_in_this_method": true, "net_moment_μB_per_formula_unit": 4.29, "magnetisation_T": 0.3, "site_moments_μB": {"Ti1": -0.29, "Ti2": -0.27, "Co1": 1.48, "Co2": 1.42, "Co3": 1.5}, "spin_polarisation_at_fermi_level_percent": 60, "list_of_orders": [{"order": "parallel spins", "energy_meV_per_magnetic_atom": 0}, {"order": "spins opposed in none of the Co1–Co2 pairs at 3.01 Å, 1/4 of the Co2–Co3 pairs at 3.02 Å and none of the Co3–Co3 pairs at 4.19 Å", "energy_meV_per_magnetic_atom": 28}, {"order": "spins opposed in none of the Co1–Co2 pairs at 3.01 Å, 1/4 of the Co2–Co3 pairs at 3.02 Å and all of the Co3–Co3 pairs at 4.19 Å", "energy_meV_per_magnetic_atom": 31}, {"order": "spins opposed in all of the Co1–Co2 pairs at 3.01 Å, none of the Co2–Co3 pairs at 3.02 Å and none of the Co3–Co3 pairs at 4.19 Å", "energy_meV_per_magnetic_atom": 67}]}, "ground_state": {"method": "r²SCAN", "program": "dft", "energy_above_hull_meV_per_atom": 32}, "notes_on_the_results": {"notes": ["By their coarse meshes of k-points, the list's energies can be several meV off.", "The opposed moments on Ti are too small to count in the order's name, and over 0.5 μB they would make it ferrimagnetic.", "This is the lowest state found from 24 collinear starts. The list's distances and energies, per Co, are from rougher runs with fewer k-points, on the structure relaxed from parallel spins. With the two compared states relaxed and with the full k-points, the best other state of short period (spins opposed in none of the Co1–Co2 pairs at 3.01 Å, 1/4 of Co2–Co3 at 3.02 Å and all of Co3–Co3 at 4.19 Å) lies 26 meV per Co higher. An order that turns over less often, as with two layers up and two down, or unevenly, as with one spin in four, lies closer to parallel spins, at +23 meV per Co with the full k-points, but isn't counted as the best other state. The list leaves out further states, from +56 up."]}}